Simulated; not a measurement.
{"formula": "CaBi2O4", "space_group": "Imma", "property": "effective masses", "method": {"name": "r²SCAN without spin–orbit coupling or phonons, as the bare bands' conductivity masses, averaged over each edge's carriers at 300 K", "program": "The DFT code and BoltzTraP2 26.3.1", "known_error": "Without spin–orbit coupling, masses in compounds of Tl, Pb, Bi, Po or At can be far off, and in our tests on two lead chalcogenides were about four times the measured ones or more."}, "notes": ["A carrier's mass is the harmonic mean over directions.", "The distance to the next band is the least at one k-point, among the states within 0.1 eV of the edge.", "Spin–orbit coupling on its heavy atoms can change the masses markedly.", "Coordinates of k are in the reciprocal axes of the conventional cell.", "The remaining notes are on the crystal's structure and ground state.", "The gap in r²SCAN is typically 20 to 30% too narrow, by our tests.", "With spin–orbit coupling a gap in r²SCAN is usually too narrow, so it needn't be nearer the real one than the gap without."], "structure": {"cell": {"a": 6.867, "b": 7.062, "c": 9.791}, "sites": [["Ca", "4a", 0, 0, 0], ["Bi", "4c", 0.25, 0.25, 0.25], ["Bi", "4e", 0, 0.25, 0.6255], ["O", "8h", 0, 0.0168, 0.241], ["O", "8i", 0.2365, 0.25, 0.0076]], "relaxed_in": "r²SCAN", "starting_structure": "a calculated one from the Alexandria database"}, "values": {"electron_mass_mₑ": 0.75, "electron_masses_by_direction_mₑ": {"along b": 0.57, "along c": 0.83, "along a": 0.98}, "electron_density_of_states_mass_mₑ": 1.2, "effective_density_of_conduction_states_at_300_K_per_cm3": 3.2e+19, "conduction_bottom_at": "near k = (0.25, 0, 1)", "distance_to_the_next_conduction_band_eV": 0.43, "hole_mass_mₑ": 1.9, "hole_masses_by_direction_mₑ": {"along a": 1.1, "along b": 1.8, "along c": 6.5}, "hole_density_of_states_mass_mₑ": 3.2, "effective_density_of_valence_states_at_300_K_per_cm3": 1.4e+20, "valence_top_at": "near k = (0.48, 0, 0.03)", "distance_to_the_next_valence_band_eV": 0.44}, "ground_state": {"method": "r²SCAN", "program": "dft", "energy_above_hull_meV_per_atom": 119, "magnetic_order": "none"}, "notes_on_the_results": {"notes": ["The remaining notes are on the crystal's structure and ground state.", "The crystal lies 119 meV per atom above another structure of this formula, one from the Materials Project in space group C2/c."]}, "run_times": {"this_property": ["r²SCAN single point with band energies, 2 runs (14 atoms, 48 k-points): 9 s (bands at 2 k-points) and 15 s (bands at 46 k-points) on 4 vCPUs (AMD EPYC).", "r²SCAN single point with band energies, 4 runs (14 atoms, 48 k-points): from 14 s (bands at 248 k-points) to 25 s (bands at 320 k-points) on 16 vCPUs (AMD EPYC), summing to 83 s.", "BoltzTraP2, band interpolation and Boltzmann transport (14 atoms, 3 bands, 516 irreducible k-points): 4 s on 4 vCPUs (AMD EPYC).", "Together these used 24 vCPU-minutes."]}}